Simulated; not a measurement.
{"film": "amorphous In–Ga–Zn oxide (In:Ga:Zn = 4:1:1)", "defect": "one added H", "method": "Plane-wave PAW DFT in VASP 6.6.1, with the potentials In_d, Ga_d_GW, Zn, O and H, at 450 eV, in a periodic amorphous cell of about 72 metal atoms, made self-consistent at the one k-point (¼, ¼, ¼). Each run begins with a rough one in PBEsol, which in a charged cell gives a BRMIX warning, as it starts from neutral atoms. Every run is a single point at a structure that r²SCAN relaxed in our DFT code, in a cell that a learned potential had quenched. A defect's structure is a minimum from a search about one site. It needn't be the lowest there, nor its charge the stable one. The cell has one defect for about 100 O, and a uniform background cancels any charge. Its O are matched to the perfect film's by the least movement, which also names any vacant site, and a distance from the defect is from the nearest of that site and its H. r²SCAN and LAK are meta-GGAs, and HSE06 is a screened hybrid. A shift is a core electron's binding energy, as XPS sees it, less its element's mean in the perfect cell. An initial-state shift has no hole, and is that of the depth of r²SCAN's 1s level, for the metals too. A shift with the hole comes from the cost in total energy of taking an electron from one atom's O 1s, In 3d, Ga 2p or Zn 2p shell and out of the cell, while the valence electrons relax, without spin, and the atoms and the other core electrons are held. That cost less the 1s level's depth is set against its mean over eight O, or two atoms of that metal, drawn at random from the perfect cell, and the difference is added to the initial-state shift. A defect's cell is aligned with the perfect one on the levels of the half of the atoms that lie furthest from the defect. The atoms described are any hydroxyl's O, the nearest metal to any H on metal and, where electrons are trapped, the nearby metal or pair of metals whose spheres gain most s electrons in r²SCAN. Beside an H, those must also match the metals that hold the electrons in our DFT code. If that leaves no O or no metal, the most changed one is added, which is that within 4 Å whose 1s level the defect moves most, up or down. In, Ga and Zn count as bonded to O within 2.65, 2.35 and 2.5 Å, and to H within 2.45, 2.2 and 2.25, and H to O within 1.3.", "film's_making": "The film is modelled by 7 cubic, periodic and stoichiometric cells of 174 atoms, with no surface and no hydrogen of their own. A learned potential cooled each from a melt, at 10 K/ps from 1,900 to 700 K, at no pressure. 1 more of this film's cells was dropped for beginning to crystallise. r²SCAN relaxed the cells to zero pressure, though a cube keeps a shear stress of about 1 GPa, and aged them: it put a vacancy (neutral, and +2) or a proton at each O, or a hydride beside each metal atom, relaxed, undid that and relaxed again, and kept any form that was over 0.04 eV lower with no O–O or metal–metal bond. A wider search can still find lower ones. A sputtered or ALD film isn't made so, and its structure may differ.", "known_errors": "An initial-state shift can have the wrong sign beside a defect: in our first 450 or so defects, r²SCAN's hole added 0.4 to 1.0 eV at a hydroxyl, and took 0.3 to 1.0 eV from a metal with trapped electrons, 0.2 ± 0.1 from a hydride's metal and 0.1 ± 0.2 from an O beside a vacancy. Beside a charged defect that was alone, with no free carriers, the shifts would be roughly 0.2 eV higher for each positive charge and lower for each negative one, which can be 100% of them, and that isn't added. The few drawn atoms leave the zero of the shifts with a hole unsure by about 0.04 eV, or 8% of a shift of 0.5 eV. In five defects' cells, a cutoff of 600 eV or four k-points moved r²SCAN's shifts by at most 0.01 eV, or 2% of their mean size. Between gases, such shifts were within about 5% of those of PySCF with all electrons, though each metal had only two or three gases. No larger cell was tried, and no second code has repeated a film.", "lab_check": "Against hydroxyls' measured O 1s shifts in eight crystalline hydroxides and oxyhydroxides, r²SCAN's were 14% (0.16 eV) off on average, mostly too small, which passes our bar of 25%. LAK's and HSE06's were 12% off. In amorphous InGaZnO₄, ZnGa₂O₄ and ZnAl₂O₄, seven separations of O 1s from a metal's line, less the same in that metal's own oxide, were 92% (0.23 eV) off in r²SCAN, which misses that bar, though the sources themselves scatter by 0.1 to 0.3 eV. The shifts of metal–metal bonds in GaSe and InSe had the right sign and were 33% too small, but are too few for a test. No shift at a vacancy or a hydride was checked.", "series": "XPS shifts: added H atoms in amorphous In–Ga–Zn oxide (In:Ga:Zn = 4:1:1)", "cell": {"name": "cell 5, site 103, from a later search", "atoms_with_no_defect": "In48 Ga12 Zn12 O102", "side_Å": 13.17, "film's_density_g/cm³": 6.37}, "charge": "+1", "hydrogen_is": "a hydroxyl", "atoms_within_4_Å_of_the_defect_or_described_below,_by_their_numbers_in_this_cell,_xyz_in_Å": "H 174: 0.00 0.00 0.00; O 107: -0.14 0.30 0.92; O 92: 0.94 -0.06 -1.73; Zn 65: 1.67 1.58 -0.98; In 6: 1.72 -0.24 1.94; In 8: -2.13 0.17 1.55; O 83: 1.39 -2.09 1.06; O 137: 2.33 1.47 0.87; O 155: 0.45 3.07 -0.46; O 102: -3.01 -0.99 -0.17; In 47: -0.57 0.26 -3.19; O 121: -1.99 1.51 -2.25; Zn 69: -1.53 2.93 -0.69; In 29: 1.70 -1.97 -2.19; O 103: -1.08 -1.74 -2.74; O 105: -2.89 1.79 0.44; O 146: -1.77 -1.65 2.49; In 26: -0.37 -3.05 1.75; O 141: -1.46 -3.56 0.09; O 131: 0.74 -0.26 3.83; In 22: -2.54 -2.63 -1.51; In 39: 1.55 3.33 1.48; In 45: -3.66 0.58 -1.42", "atoms": [{"line": "O 1s of atom 107", "is": "a hydroxyl's O", "neighbours_(and_how_many_O_each_metal_has)": "In at 2.09 Å (6 O), In at 2.19 Å (5 O); H at 0.976 Å", "from_the_defect_Å": 0.98, "in_the_perfect_film": "Zn at 1.98 Å (4 O), In at 2.05 Å (6 O), In at 2.13 Å (5 O)", "moved_from_there_Å": 0.54, "initial-state_shift_in_r²SCAN_eV": -0.04, "of_which_the_change_from_the_perfect_film_eV": 0.78, "shift_with_the_hole_eV": {"r²SCAN": 0.81, "LAK": 0.95, "HSE06": 0.79}}, {"line": "Zn 2p of atom 65", "is": "the most changed metal within 4 Å", "neighbours": "O at 1.95, 1.96, 1.97 and 2.00 Å; nearest metal In at 3.02 Å", "from_the_defect_Å": 2.5, "in_the_perfect_film": "O at 1.88, 1.98, 1.99 and 2.00 Å; nearest metal In at 2.92 Å", "moved_from_there_Å": 1.06, "initial-state_shift_in_r²SCAN_eV": -0.18, "of_which_the_change_from_the_perfect_film_eV": 0.12, "shift_with_the_hole_eV": {"r²SCAN": -0.25, "LAK": -0.28, "HSE06": -0.26}}], "other_atoms_within_4_Å": {"columns": "the atom (and its neighbours), its distance from the defect in Å, its initial-state shift in r²SCAN, and the change in that from the perfect film, in eV", "rows": ["O 92 (In2Zn) 1.97 0.06 0.08", "In 6 (5 O) 2.60 -0.33 0.05", "In 8 (6 O) 2.64 -0.46 0.05", "O 83 (In2Ga) 2.73 -0.17 -0.09", "O 137 (In3Zn) 2.88 -0.42 0.20", "O 155 (InZn3) 3.14 -0.04 0.06", "O 102 (In4) 3.17 0.12 -0.04", "In 47 (5 O) 3.25 0.05 0.02", "O 121 (In3Zn) 3.36 0.32 0.04", "Zn 69 (5 O) 3.37 -0.34 -0.01", "In 29 (5 O) 3.40 0.43 -0.02", "O 103 (In3) 3.42 -0.12 -0.05", "O 105 (In3Zn2) 3.43 -0.44 0.03", "O 146 (In3) 3.47 -0.35 -0.07", "In 26 (6 O, was 5 O) 3.54 0.04 -0.07", "O 141 (In4) 3.85 -0.14 -0.02", "O 131 (InGaZn) 3.91 0.06 0.14", "In 22 (6 O) 3.95 -0.10 -0.05", "In 39 (6 O) 3.96 0.00 0.05", "In 45 (6 O) 3.97 0.37 0.05"]}, "initial-state_shifts_in_r²SCAN_of_the_cell's_101_O_other_than_a_hydroxyl's": {"mean_change_from_the_perfect_film_of_the_11_within_4_Å_eV": 0.03, "greatest_eV": {"here": 1.04, "at_the_same_sites_in_the_perfect_film": 0.86}, "number_over_+0.8_eV": {"here": 1, "at_the_same_sites_in_the_perfect_film": 1}}, "rough_addition_to_the_shifts_beside_the_defect_if_it_were_alone,_with_no_background_or_free_carriers,_as_a_point_charge_in_the_film's_calculated_static_permittivity_eV": 0.18, "mean_seconds_for_one_hole_on_16_vCPUs,_with_the_last_two_starting_from_r²SCAN's_orbitals": {"the start in PBEsol": 208, "r²SCAN": 304, "LAK": 426, "HSE06": 2455}, "run_times": ["r²SCAN ground state, with core levels and field gradients, in VASP, 2 runs (174 to 175 atoms): 583 to 815 s each on 16 vCPUs (AMD EPYC).", "single points with a core hole in r²SCAN, then LAK, then HSE06, in VASP, 2 runs (175 atoms): 2,980 to 3,808 s each on 16 vCPUs (AMD EPYC, Intel Xeon).", "LAK ground state, with core levels and field gradients, in VASP (175 atoms): 681 s on 16 vCPUs (Intel Xeon).", "HSE06 ground state, with core levels and field gradients, in VASP (175 atoms): 4,525 s on 16 vCPUs (AMD EPYC)."]}